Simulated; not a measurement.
{"material": "P4/mmm MnPd(110) on Pnma PtSi(101)", "family": "joints between two conductors", "design": {"substrate": "PtSi", "film": "MnPd", "fit": 1}, "method": "One abrupt interface between two stoichiometric slabs in vacuum, at 0 K, with the film strained to the substrate. Indices are on the axes of each space group's standard setting. Each crystal was relaxed beforehand in r²SCAN+rVV10 in VASP. The learned potential PET-MAD ranked its faces and endings, and with D3 chose the arrangement, and but for magnetic metals and some other magnets set the film's thinning and inner displacements and each slab's far face, which DFT holds as they are. r²SCAN+rVV10 in our DFT code (PAW, 480 eV, dipole correction) relaxed up to 6 Å on each side of the interface, and the same atoms of each slab alone, for up to three pairs of endings. The values are those of the pair with the highest work of separation less the cost of its two cuts, which is the potential's less what the bare slabs gain in DFT.", "check_against_measurements": {"summary": "The works were compared with published values for 30 pairs. The 6 pairs of solid elements, whose values rest on estimated surface energies, were 0.27 J/m² off (root mean square), but the 24 of a metal on a carbide, nitride or boride, mostly measured as liquid drops and then raised by 28% (the median by which the solid metals' calculated surface energies exceed their liquids' measured surface tensions), were 1.3 J/m² too high on average, and their differences hardly beat predicting none (1.15 against 1.26 J/m²). The work functions of 41 faces, nearly all of elements, were 0.31 eV off, and 0.11 eV too low on average. Works between other compounds, and the distance, are unchecked. About a fifth of the library was added after this comparison: most of its magnets, ordered alloys and semimetals, every crystal of over 24 atoms, and those with Pr, Nd or a noble gas.", "properties": {"work of separation": {"bar": "missed, with an error in a change of 1.18 J/m², against a bar of 0.45 and 1.44 for predicting no change", "least_change_taken_as_resolved": "1.45 J/m²"}, "contact potential": {"bar": "missed, with an error in a change of 0.41 eV, against a bar of 0.30 and 0.82 for predicting no change", "least_change_taken_as_resolved": "0.45 eV"}}}, "warnings": ["r²SCAN often makes a magnetic metal's moments too large, as it may MnPd's.", "Nothing tests how far the two crystals would react in time, or whether this interface could be grown. Other faces, endings or oxygen contents can give very different values."], "substrate": {"formula": "PtSi", "space_group": "Pnma", "lattice_lengths_A": [5.611, 3.606, 5.932], "face": "(101)", "cells_in_the_ending": 1, "outer_planes_before_relaxing": "Pt₂Si, Si at 0.9 Å, Si at 1.7 Å, Pt₂Si at 2.5 Å", "on_the_relaxed_bare_face": "each element's outermost atom lies at a depth of 0.0 Å for Si and 0.1 Å for Pt", "bare_work_function_eV": 5.13}, "film": {"formula": "MnPd", "space_group": "P4/mmm", "lattice_lengths_A": [2.842, 2.842, 3.6], "face": "(110)", "cells_in_the_ending": 1, "outer_planes_before_relaxing": "MnPd, MnPd at 2.0 Å", "on_the_relaxed_bare_face": "each element's outermost atom lies at a depth of 0.0 Å for Mn and 0.1 Å for Pd", "note": "The lattice lengths are the unstrained crystal's, and the bare levels the strained film's.", "bare_work_function_eV": 4.17}, "fit": "2 cells of MnPd(110) on 1 of PtSi(101), with [001] along [010], in 29.4 Å² and 48 atoms; the film is strained by +1.6% and +0.2% in the plane and −1.0% along its normal", "values": {"work_of_separation_J_per_m2": 3.29, "shortest_distance_across_A": 2.49, "contact_potential_eV": -0.96}, "standard_errors": {}, "definitions": {"work_of_separation_J_per_m2": "The energy to part the interface into two relaxed slabs, with the film still strained.", "shortest_distance_across_A": "The shortest distance between an atom of the substrate and one of the film.", "contact_potential_eV": "The film's work function less the substrate's, on the bare faces that join."}, "search": ["the learned potential PET-MAD, with D3's dispersion, relaxed 32 placings, and has a work of separation of 3.73 J/m² for this one", "PtSi ends, before relaxing and in one cell of its face, in Pt₂Si, Si at 0.9 Å, Si at 1.7 Å, Pt₂Si at 2.5 Å", "MnPd ends, before relaxing and in one cell of its face, in MnPd, MnPd at 2.0 Å", "MnPd's (110) is (100) on the fcc-like axes that are often used for it", "the potential has no spin, and was given V in place of Mn", "in the search, magnetic MnPd kept its bulk's structure throughout"], "other_endings": [], "bonding": "shortest distance across 2.49 Å (Pd–Si, the film's atom first); contacts within 1.17 times their covalent radii and 0.7 Å of both atoms' shortest: Pd–Si 6.8 per nm² at 2.49–2.60 Å, Mn–Pt 10.2 per nm² at 2.56–2.83 Å, Pd–Pt 10.2 per nm² at 2.68–2.92 Å, Mn–Si 6.8 per nm² at 2.84–2.85 Å", "magnetism": ["bulk MnPd is antiferromagnetic, with 4.1 µB on Mn, which came lowest from 6 collinear starts in VASP's r²SCAN before it was relaxed, by 89 meV for each magnetic atom; longer and non-collinear orders weren't tried, and the real crystal's may differ", "in our DFT code's spheres, which differ from VASP's, its magnetic atoms nearest the interface have 4.0 to 4.3 µB on Mn, against 4.3 µB on Mn at the bare face; inside the slab they have 4.1 µB on Mn", "MnPd's cells are counted as magnetic ones, and its slab's moments needn't cancel", "with spins started as in the bulk, the joined cell has −0.1 µB, and its parts 0.0"], "moments_of_the_structures_atoms_bohr_magnetons": [-0.0, 0.0, -0.0, -0.0, -0.0, 0.0, 0.0, -0.0, -0.0, -0.0, -0.0, -0.0, -0.0, 0.0, -0.0, 0.0, 0.01, 0.01, 0.0, 0.0, 0.01, -0.01, 0.02, 0.07, -0.05, -4.3, 4.12, -0.03, 0.02, -4.1, 4.09, -0.03, 0.06, -4.04, 4.01, 0.09, -0.05, -4.3, 4.12, -0.03, 0.01, -4.1, 4.12, 0.01, -0.01, -4.1, 4.32, 0.08], "structure": {"cell_A": [[3.606, 0.0, 0.0], [0.0, 8.165, 0.0], [0.0, 0.0, 35.84]], "symbols": "Pt Pt Si Si Si Si Pt Pt Pt Pt Si Si Si Si Pt Pt Pt Pt Si Si Si Si Pt Pt Pd Mn Mn Pd Pd Mn Mn Pd Pd Mn Mn Pd Pd Mn Mn Pd Pd Mn Mn Pd Pd Mn Mn Pd", "substrate_atoms": 24, "positions_from_the_learned_potential_A": [[2.7, 4.35, 6.73], [0.9, 0.2, 6.77], [0.9, 5.94, 6.64], [0.9, 2.58, 7.3], [2.7, 0.48, 8.2], [2.71, 5.23, 8.88], [2.7, 2.79, 9.13], [0.91, 6.8, 9.16], [2.71, 0.4, 10.66], [0.9, 4.45, 10.72], [0.9, 2.04, 10.83], [0.9, 6.82, 11.54], [2.7, 4.74, 12.31], [2.72, 1.37, 12.98], [2.69, 7.11, 13.12], [0.94, 3.04, 13.15], [2.76, 4.83, 14.75], [0.88, 0.68, 14.64], [0.94, 6.43, 14.94], [0.9, 2.98, 15.54], [2.73, 0.89, 16.55], [2.75, 5.77, 17.25], [2.69, 3.17, 17.02], [0.95, 7.5, 17.08], [2.79, 6.39, 29.2], [0.98, 4.35, 29.2], [0.98, 6.39, 27.21], [2.79, 4.35, 27.21], [2.79, 6.39, 25.22], [0.98, 4.35, 25.22], [0.98, 6.39, 23.23], [2.79, 4.35, 23.23], [2.79, 6.39, 21.24], [0.98, 4.35, 21.24], [0.98, 6.39, 19.25], [2.79, 4.35, 19.25], [2.79, 2.31, 29.2], [0.98, 0.27, 29.2], [0.98, 2.31, 27.21], [2.79, 0.27, 27.21], [2.79, 2.31, 25.22], [0.98, 0.27, 25.22], [0.98, 2.31, 23.23], [2.79, 0.27, 23.23], [2.79, 2.31, 21.24], [0.98, 0.27, 21.24], [0.98, 2.31, 19.25], [2.79, 0.27, 19.25]], "relaxed_positions_A": [[2.7, 4.35, 6.73], [0.9, 0.2, 6.77], [0.9, 5.94, 6.64], [0.9, 2.58, 7.3], [2.7, 0.48, 8.2], [2.71, 5.23, 8.88], [2.7, 2.79, 9.13], [0.91, 6.8, 9.16], [2.71, 0.4, 10.66], [0.9, 4.45, 10.72], [0.9, 2.04, 10.83], [0.9, 6.82, 11.54], [2.7, 4.74, 12.31], [2.72, 1.39, 13.01], [2.7, 7.15, 13.11], [0.92, 3.04, 13.15], [2.73, 4.85, 14.67], [0.9, 0.7, 14.7], [0.92, 6.42, 14.98], [0.92, 3.04, 15.59], [2.72, 1.01, 16.63], [2.73, 5.82, 17.33], [2.72, 3.37, 17.07], [0.93, 7.46, 17.1], [2.74, 6.48, 29.3], [0.94, 4.44, 29.3], [0.94, 6.48, 27.31], [2.74, 4.44, 27.31], [2.74, 6.48, 25.32], [0.94, 4.44, 25.32], [0.94, 6.5, 23.33], [2.74, 4.42, 23.34], [2.74, 6.53, 21.41], [0.94, 4.43, 21.37], [0.94, 6.44, 19.45], [2.74, 4.54, 19.47], [2.74, 2.4, 29.3], [0.94, 0.35, 29.3], [0.94, 2.4, 27.31], [2.74, 0.35, 27.31], [2.74, 2.4, 25.32], [0.94, 0.35, 25.32], [0.94, 2.39, 23.28], [2.74, 0.38, 23.31], [2.74, 2.39, 21.25], [0.94, 0.4, 21.19], [0.93, 2.45, 19.03], [2.73, 0.35, 19.14]], "largest_force_eV_per_A": 0.054}, "run_times": ["structure search with the learned potential PET-MAD and D3 (48 atoms): 97 s on 16 vCPUs (AMD EPYC).", "r²SCAN+rVV10 relaxation of a slab in our DFT code, 3 runs (24 to 48 atoms): 49 to 398 s each on 16 vCPUs (Intel Xeon).", "r²SCAN+rVV10 single point of a slab in our DFT code, 3 runs (24 to 48 atoms): 32 to 141 s each on 16 vCPUs (Intel Xeon)."]}